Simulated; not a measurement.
{"formula": "Cu6SnO8", "space_group": "Fm-3m", "property": "electric field gradients and quadrupole couplings", "method": {"name": "r²SCAN+U (U = 3 eV on Cu)", "program": "dft", "known_error": "In our tests on 74 crystals, none a known magnet or with a U, 83 quadrupole couplings lay typically 10% from the measured ones, but small ones can be far off, and in four salts with nearly degenerate d orbitals Fe's Mössbauer splittings were mostly 1.6 to 3 times too large."}, "notes": ["The gradients are for atoms at rest. Vzz is the tensor's principal value of largest size. A coupling is the size of eQVzz/h, for the isotope's tabulated quadrupole moment Q (Stone, IAEA, INDC(NDS)-0833, 2021).", "Spin–orbit coupling is left out, which can move the gradients at and beside Sn. In our tests it moved some heavy elements' by next to nothing, and Bi's in Bi₂Se₃ by over half.", "The remaining notes are on the crystal's structure and ground state.", "In our tests on ten oxides and oxychlorides of divalent Cu, the gap in r²SCAN with a U missed measured ones by 0.4 eV on average, and was from 1.0 too narrow to 0.4 too wide.", "r²SCAN+U can choose the wrong magnetic order, or give one to a crystal that really has none."], "caution": "The crystal's structure or ground state is in some doubt; see the notes after the results.", "structure": {"cell": {"a": 9.167}, "sites": [["Cu", "24d", 0, 0.25, 0.25], ["Sn", "4a", 0, 0, 0], ["O", "32f", 0.1391, 0.1391, 0.1391]], "relaxed_in": "r²SCAN+U (U = 3 eV on Cu)", "starting_structure": "a calculated one from the Materials Project"}, "values": {"sites": {"Cu": {"Vzz_1e21_V_per_m2": -2.83, "asymmetry": 0.52, "isotope": "63Cu", "quadrupole_coupling_size_MHz": 15.0, "highest_NQR_line_MHz": 7.85}, "Sn": {"Vzz_1e21_V_per_m2": 0.058, "asymmetry": 0.0}, "O": {"Vzz_1e21_V_per_m2": -3.24, "asymmetry": 0.42, "isotope": "17O", "quadrupole_coupling_size_MHz": 2.01, "highest_NQR_line_MHz": 0.582}}}, "ground_state": {"method": "r²SCAN+U", "program": "dft", "energy_above_hull_meV_per_atom": 57, "magnetic_order": "antiferromagnetic"}, "notes_on_the_results": {"notes": ["By Löwdin's projections, Cu's d orbitals hold 9.32 electrons, and dxy + dx²−y² − (dxz + dyz)/2 − dz² is −0.54, with z along the axis of Vzz. These counts move charge from anions to cations, so they compare only between sites with like neighbours, and to about 0.03 electron. A positive imbalance makes Vzz more positive, but uneven p orbitals, which aren't counted, often outweigh it.", "The gradients are those of the magnetic state, whose order, uneven filling of the orbitals or slight distortion can give a site a gradient or an asymmetry that the structure's symmetry forbids. Where it makes a site's atoms differ, the largest is given. Vzz runs from −2.83 to −2.68 at Cu. An NQR line leaves out the hyperfine field of that order, which would split it.", "The remaining notes are on the crystal's structure and ground state.", "The crystal's relaxation began in space group R-3m with 15 atoms in the primitive cell, and ended within 0.03 Å of the higher symmetry of space group Fm-3m.", "In its magnetic order, a distortion shifts atoms by up to 0.07 Å, which is averaged out in the structure that is given.", "The electrons with a U may settle in several states, and this is the lowest that a search found in this cell."]}, "run_times": {"this_property": ["r²SCAN+U single point with electric field gradients (30 atoms, 108 k-points, spin-polarised): 75 s on 16 vCPUs (AMD EPYC).", "r²SCAN+U single point (30 atoms, 108 k-points, spin-polarised): 88 s on 16 vCPUs (AMD EPYC).", "Together these used 43 vCPU-minutes."]}}